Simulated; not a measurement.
{"formula": "BaSr2Hf2O7", "space_group": "I4/mmm", "property": "band gap under pressure", "method": {"name": "r²SCAN, from cells of slightly less and more volume with the shape and atoms relaxed, at 0 K", "program": "dft", "known_error": "In our tests of r²SCAN on nine mostly stiff crystals without moments, the gap's dE/d ln V was on average 1.0 eV from the measured one and its dE/dP 7 meV per GPa, though a soft crystal's error per GPa can be many times that."}, "notes": ["The slopes leave out spin–orbit coupling, which can change them.", "The remaining notes are on the crystal's structure and ground state.", "The gap in r²SCAN is typically 20 to 30% too narrow, by our tests."], "caution": "Some of these results are doubtful; see the notes after them.", "structure": {"cell": {"a": 4.137, "c": 21.031}, "sites": [["Ba", "2a", 0, 0, 0], ["Sr", "4e", 0, 0, 0.1869], ["Hf", "4e", 0, 0, 0.3986], ["O", "2b", 0, 0, 0.5], ["O", "4e", 0, 0, 0.301], ["O", "8g", 0, 0.5, 0.1008]], "relaxed_in": "r²SCAN", "starting_structure": "a calculated one, made by putting other elements into a structure from the Materials Project or the Crystallography Open Database and relaxing it with the learned potential PET-OMat"}, "values": {"gap_slope_with_pressure_meV_per_GPa": 10.7, "gap_slope_with_log_volume_eV": -1.56, "least_direct_gap_slope_with_log_volume_eV": -0.14, "hydrostatic_bulk_modulus_GPa": 145}, "ground_state": {"method": "r²SCAN", "program": "dft", "energy_above_hull_meV_per_atom": 12, "band_gap_eV": 4.18, "band_gap_with_spin_orbit_eV": 4.16, "magnetic_order": "none"}, "notes_on_the_results": {"notes": ["With 2% less and more volume (steps of 0.02 in ln V), and the shape and atoms relaxed, the pressure changes by +3.04 and −2.78 GPa, which is a bulk modulus of 145 GPa. Each 1% of volume changes a by 0.32% and c by 0.35%.", "The r²SCAN gap changes by +30 meV when squeezed and by −32 meV when stretched, so dE/d ln V is −1.56 eV and dE/dP is 10.7 meV per GPa.", "The least direct gap changes by +1 meV when squeezed and by −5 meV when stretched, so its dE/d ln V is −0.14 eV and its dE/dP is 1.0 meV per GPa. The two sides differ, so that slope is rough.", "A slope of under 1 eV in the volume is within the method's error, so even its sign is unsure."]}, "run_times": {"this_property": ["r²SCAN relaxation in a fixed cell, 5 runs (12 atoms, 243 k-points): from 10 s (3 steps) to 13 s (6 steps) on 16 vCPUs (AMD EPYC), summing to 57 s.", "r²SCAN single point with band energies, 3 runs (12 atoms, 64 k-points, bands at 27 k-points): 11 to 12 s each on 4 vCPUs (AMD EPYC), summing to 34 s.", "Together these used 17 vCPU-minutes."]}}